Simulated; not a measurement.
{"formula": "Pd13Sn2", "space_group": "P-1", "property": "Bader charges", "method": {"name": "r²SCAN, with Bader's analysis of the density", "program": "our DFT code", "known_error": "In our tests on over 100 crystals, our DFT code's and VASP's mean charges of an element differed by 0.01 e in the median, and by about 0.3 e at most, in perchlorates, where our DFT code's match a calculation with all the electrons."}, "notes": ["Sites are numbered by element in the order of the structure's list, and are given only where an element's atoms differ by 0.05 e or more.", "A Bader charge is not an oxidation state: in a salt it's usually smaller, and in an alloy it also counts how the atoms share the space.", "Our own script averages the atoms' charges, and gives any maximum of the density on a bond between two like atoms of a non-metal or metalloid to those atoms.", "Electrons between the atoms, as in an electride, count as an atom's unless the density has a maximum there.", "The values leave out spin–orbit coupling."], "values": {"mean_charges_e": {"Pd": -0.14, "Sn": 0.92}, "charges_of_unlike_sites_e": {"Pd1": -0.15, "Pd2": -0.1, "Pd3": -0.2, "Pd4": -0.15, "Pd5": -0.1, "Pd6": -0.15, "Pd7": -0.14}, "mean_basin_volumes_Å3": {"Pd": 15.5, "Sn": 15.0}}, "structure": {"cell": {"a": 4.821, "b": 6.26, "c": 8.378, "alpha": 102.4, "beta": 106.25, "gamma": 97.78}, "sites": [["Pd", "1a", 0, 0, 0], ["Pd", "2i", -0.0004, 0.0003, 0.3322], ["Pd", "2i", 0.2013, 0.3964, 0.599], ["Pd", "2i", 0.2021, 0.3992, 0.9338], ["Pd", "2i", 0.3985, 0.7993, 0.1999], ["Pd", "2i", 0.3998, 0.8009, 0.8669], ["Pd", "2i", 0.3999, 0.8023, 0.5348], ["Sn", "2i", 0.1978, 0.4006, 0.2656]], "relaxed_in": "r²SCAN", "starting_structure": "a calculated one from the Open Quantum Materials Database"}, "ground_state": {"method": "r²SCAN", "program": "our DFT code", "energy_above_hull_meV_per_atom": 0, "magnetic_order": "none"}, "run_times": {"this_property": ["Our DFT code, r²SCAN single point with Bader charges (15 atoms, 420 k-points): 53 s on 16 vCPUs (AMD EPYC)."]}}